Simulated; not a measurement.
{"formula": "YZnPO", "space_group": "R-3m", "property": "point defect", "of": {"defect": "S on P's site"}, "method": {"name": "r²SCAN supercell at one k-point, searched from several starting structures in PBEsol, relaxed in VASP, given its energies by single points in our DFT code, corrected for its size, and set against HSE06's band edges", "program": "VASP 6.6.1 for the supercells' structures, with our DFT code for their energies, our DFT code for the band edges and the permittivity, and pydefect 0.10.1 for the correction", "known_error": "Twenty donors' levels were 0.15 eV from measured ones on average, but the seven deeper than 0.1 eV were 0.4 off and the worst 1.4; formation energies were 0.5 eV off for Schottky and Frenkel pairs, nearly all in halides, and a like calculation of neutral oxygen vacancies was 0.8 eV off. All those tests but the oxygen vacancies' had VASP's energies for the supercells, and not our DFT code's. The cells weren't relaxed again in our DFT code, which would usually change the energies only slightly. A capture's relaxation and emission peak are more sensitive to that."}, "notes": ["Charges from +1 to −1 were calculated, in a supercell of 56 atoms whose images lie 10.3 Å apart. There, at one mean-value k-point, away from Γ, VASP relaxed eleven defect structures with PBEsol, and then, with r²SCAN, the best at each charge that the defect held. A relaxation stops, often at its first step in the second functional, once it is predicted to gain under 4 meV more in the first or 8 meV in the second, and that gain is counted. One that runs out of steps may have up to 50 meV left. The size correction (after Kumagai and Oba) uses a static permittivity of 16 to 21 by axis.", "O₂ is taken as no richer than at 1000 K and 1 bar, and all else is at 0 K.", "Only the nearest neighbours are listed, so longer bonds may be left out.", "The remaining notes are on the crystal's structure and ground state.", "The gap in r²SCAN is typically 20 to 30% too narrow, by our tests."], "caution": "The crystal's structure or ground state is in some doubt; see the notes after the results.", "structure": {"cell": {"a": 3.875, "c": 30.299}, "sites": [["Y", "6c", 0, 0, 0.1203], ["Zn", "6c", 0, 0, 0.3037], ["P", "6c", 0, 0, 0.3877], ["O", "6c", 0, 0, 0.1945]], "relaxed_in": "r²SCAN", "starting_structure": "a calculated one from the Materials Project"}, "values": {"host_band_gap_eV": 2.04, "stable_charges": [1, -1], "further_charges_may_be_stable": true, "transition_levels": [{"charges": "+1/-1", "above_valence_band_eV": 1.78, "below_conduction_band_eV": 0.26}], "formation_energy_with_fermi_level_at_valence_band_top_eV": {"+1": 0.15, "0": 1.94, "-1": 3.71}, "formation_energy_with_fermi_level_in_mid_gap_eV": 1.17, "growth_for_these_energies": {"favours_the_defect": "most", "chemical_potentials_from_elements_at_0_K_eV": {"S": -2.25, "P": -0.69}, "in_equilibrium_with": ["elemental Zn", "solid Zn₃P₂ from the Materials Project", "solid Y₂O₂S from the Materials Project"]}, "capture_of_a_carrier": {"charge_before": -1, "captures": "hole", "zero_phonon_line_eV": 1.77, "relaxation_energy_eV": 0.85, "mean_phonon_energy_meV": 23, "huang_rhys_factor": 37.0, "classical_barrier_to_nonradiative_capture_eV": 0.25, "emission_peak_if_radiative_eV": 0.92, "emission_width_at_300_K_eV": 0.51}}, "ground_state": {"method": "r²SCAN", "program": "our DFT code", "energy_above_hull_meV_per_atom": 0, "magnetic_order": "none"}, "notes_on_the_results": {"notes": ["Aligned by the mean electrostatic potential, HSE06's valence-band top lies 0.29 eV below r²SCAN's, and its conduction-band bottom 0.18 eV above r²SCAN's, whose gap is 1.57 eV with the supercell's settings. Unless it is said below, a deep level stays put while those edges move, so its depth changes by that edge's shift.", "The formation energies and levels are from single points in our DFT code with r²SCAN, at the same k-point, on the structures that VASP relaxed: the perfect cell's and the defect's at charges of +1, 0 and −1. The elements' energies are our DFT code's too, as the chemical potentials are. The structures, the spins, the orbitals that decide which states count and the relaxation that follows a capture are VASP's. So are r²SCAN's own gap and band edges above.", "The level (+1/−1) takes more than one electron at once, but there the charge 0 lies 0.01 eV higher, so near that a negative U isn't shown.", "At a charge of +1, it has 4 Zn at 2.44 to 2.70 Å and 3 Y at 3.03 Å, where P had 4 Zn at 2.36 to 2.54 Å and 3 Y at 3.00 Å. At a charge of −1, it has 3 Zn at 2.53 Å, 3 Y at 2.65 Å and 3 O at 2.98 to 3.02 Å, where P had 4 Zn at 2.36 to 2.54 Å and 3 Y at 3.00 Å (of which 1 Zn is now 3.25 Å away), and lies 0.7 Å off the site.", "At a charge of −1 the defect can capture a hole from the valence-band top, which frees 1.77 eV. The atoms then move, by 7.3 amu^½ Å in mass-weighted distance, and give 0.85 eV to phonons, so the emission peaks at 0.92 eV. Of that relaxation, 0.12 eV is the correction for the cell's size, mostly for the ions' polarisation beyond it. The motion and its forces are only those within the cell. By the forces that set off that motion, the phonons' mean energy is 23 meV, and so the Huang–Rhys factor is 37. That makes the band 0.33 eV wide at half its height in the cold, and 0.51 eV at 300 K. The two states' parabolas cross 0.25 eV up, which is the classical barrier to capture without light. Any error in HSE06's gap passes into these energies. This capture is at the level (0/−1), 1.77 eV above the valence-band top and 0.27 eV below the conduction-band bottom. That isn't among the levels above, since the state at a charge of 0 misses being stable by 0.01 eV where it comes nearest. In that state, with one unpaired electron and 64% of the atoms' spin on six Y, it has 4 Zn at 2.44 to 2.76 Å and 3 Y at 3.01 to 3.07 Å, where P had 4 Zn at 2.36 to 2.54 Å and 3 Y at 3.00 Å. Stiff modes rule the phonons' mean energy, so the Huang–Rhys factor is a lower bound. In our tests in GaN, this method's emission peaks were 0.15 to 0.9 eV too low.", "The remaining notes are on the crystal's structure and ground state.", "Learned potentials relaxed some other structures of this formula and put them higher, and DFT didn't calculate them, so one may still be lower."]}, "run_times": {"this_property": ["Our DFT code, r²SCAN single point, 5 runs: from 6 s (8 atoms, 100 k-points) to 40 s (56 atoms, 1 k-point, spin-polarised) on 4 vCPUs, summing to 90 s.", "Our DFT code, HSE06 single point with band energies (8 atoms, 100 k-points, bands at 2 k-points): 32 s on 16 vCPUs (AMD EPYC).", "Our DFT code, r²SCAN single point with band energies (8 atoms, 169 k-points, bands at 4 k-points): 7 s on 4 vCPUs (AMD EPYC).", "Our DFT code, r²SCAN DFPT Γ-point phonons, permittivity and Born charges with their ground state (8 atoms, 121 k-points, further k-points of its own for the field's response): 25 s on 16 vCPUs (AMD EPYC).", "pydefect, finite-size charge corrections, 11 runs: 2 to 3 s each on 4 vCPUs (AMD EPYC), summing to 30 s.", "Its runs, timed or not, include those on the perfect crystal, and any on an element, but not those behind its hull of competing phases."]}}